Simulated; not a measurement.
{"formula": "Hf0.5Zr0.5Se3", "space_group": "P2_1/m", "property": "random alloy", "of": {"alloy": "Hf1-xZrxSe3", "x": 0.5}, "method": {"name": "r²SCAN+rVV10 on a special quasirandom cell of 80 atoms, at 0 K and without the entropy of mixing; the gap is HSE06's without spin–orbit coupling, self-consistent on one k-point, plus what a dense mesh adds in the end members, and with degenerate band edges averaged", "program": "The DFT code, and icet 4.0 for the arrangement", "known_error": "In our tests on 150 semiconductors to which it gave 1 to 4 eV, HSE06 missed the measured gap by 0.3 eV on average, and was up to about 1 eV too narrow in ionic ones; in 15 alloys, mostly of tetrahedral semiconductors, its bowing was 0.2 eV off on average."}, "notes": ["The gap with spin–orbit coupling is HSE06's, less the 0.05 eV that the coupling takes from the end members' gaps in r²SCAN+rVV10, in proportion.", "The distances are means over each shared site's 8 nearest atoms.", "Coordinates of k are in the reciprocal axes of the conventional cell."], "structure": {"cell": {"a": 5.422, "b": 3.745, "c": 9.485, "beta": 97.59}, "sites": [[{"Hf": 0.5, "Zr": 0.5}, "2e", 0.2143, 0.25, 0.3436], ["Se", "2e", 0.0453, 0.25, 0.8261], ["Se", "2e", 0.6127, 0.25, 0.8314], ["Se", "2e", 0.7372, 0.25, 0.4463]], "relaxed_in": "r²SCAN+rVV10", "starting_structure": "one between the relaxed HfSe3 and ZrSe3, both begun in the structure of HfSe3, which is a calculated one from the Materials Project"}, "values": {"band_gap_eV": 1.0, "band_gap_with_spin_orbit_eV": 0.95, "gap_type": "indirect", "valence_top_at": "near k = (0.12, 0, 0.02)", "conduction_bottom_at": "zone-boundary point k = (0.5, 0, 0)", "least_direct_gap_eV": 1.34, "gaps_to_the_conduction_edge_at_other_points_eV": {"zone-boundary point k = (0.5, 0, −0.5)": 1.06, "zone-boundary point k = (0, 0, 0.5)": 1.32}, "bowing_at_this_x_eV": -0.04, "end_members_gaps_in_this_structure_eV": {"HfSe3": 0.94, "ZrSe3": 1.04}, "mixing_energy_meV_per_atom": 0.0, "interaction_parameter_eV_per_shared_site": 0.0, "formation_energy_eV_per_atom": -1.208, "density_g_per_cm3": 6.47, "volume_Å3_per_atom": 23.86, "volume_above_vegards_law_percent": 0.1, "mean_nearest_neighbour_distances_Å": {"Hf–Se": 2.76, "Zr–Se": 2.78}}, "ground_state": {"method": "r²SCAN+rVV10", "program": "dft", "energy_above_hull_meV_per_atom": 0}, "notes_on_the_results": {"notes": ["The structure is the supercell's average, in HfSe3's symmetry, and the atoms lie up to 0.03 Å from its sites. A learned potential took the relaxation's first steps, and DFT finished it.", "The formation energy is relative to ω-Zr (lower in r²SCAN+rVV10 than its usual form), hcp Hf and trigonal Se.", "Another structure of this formula, one from OQMD in space group Pm, is level with the crystal, and has nearly the same volume."]}, "run_times": {"this_property": ["r²SCAN+rVV10 single point, 3 runs (8 atoms): from 8 s (48 k-points, spin-polarised) to 10 s (256 k-points) on 4 vCPUs (AMD EPYC), summing to 26 s.", "r²SCAN+rVV10 relaxation, 2 runs (8 atoms): 28 s (210 k-points, 5 steps) and 60 s (96 k-points, 7 steps) on 4 vCPUs.", "r²SCAN+rVV10 single point with band energies (8 atoms, 126 k-points, bands at 191 k-points): 6 s on 16 vCPUs (AMD EPYC).", "r²SCAN+rVV10 single point with band energies, 2 runs (8 atoms, 126 k-points): 13 s (bands at 24 k-points) and 13 s (bands at 19 k-points) on 4 vCPUs (AMD EPYC).", "r²SCAN+rVV10+SOC single point with band energies, 2 runs (8 atoms, 72 k-points): 7 s (bands at 14 k-points) and 21 s (with a search for the band edges over many further k-points) on 16 vCPUs.", "The learned potential PET-MAD, first guess at the structure, which DFT may not use (8 atoms): 12 s on 4 vCPUs (AMD EPYC).", "r²SCAN+rVV10 single point, 4 runs (8 atoms): from 12 s (48 k-points, spin-polarised) to 18 s (256 k-points) on 4 vCPUs (AMD EPYC), summing to 56 s.", "r²SCAN+rVV10 relaxation, 3 runs: from 9 s (8 atoms, 96 k-points, 8 steps) to 2.8 min (80 atoms, 2×2×2 k-mesh, 6 steps) on 16 vCPUs (AMD EPYC), summing to 3.1 min.", "r²SCAN+rVV10 single point with band energies, 2 runs: 9 s (8 atoms, 120 k-points, bands at 191 k-points) and 43 s (80 atoms, 1 k-point, bands at 4 k-points) on 16 vCPUs (AMD EPYC).", "r²SCAN+rVV10 single point with band energies, 5 runs (8 atoms): from 7 s (10 k-points, bands at 4 k-points) to 14 s (120 k-points, bands at 19 k-points) on 4 vCPUs (AMD EPYC), summing to 48 s.", "The learned potential PET-MAD, relaxations of the shaken end members, with the choice of their supercell (80 atoms): 63 s on 4 vCPUs (AMD EPYC).", "HSE06 single point with band energies, 4 runs (8 atoms, bands at 4 k-points): from 16 s (10 k-points) to 22 s (80 k-points) on 16 vCPUs (AMD EPYC), summing to 74 s.", "icet and the learned potential PET-MAD, search for a special quasirandom structure, and its relaxation to start DFT from (80 atoms): 37 s on 4 vCPUs (AMD EPYC).", "r²SCAN+rVV10+SOC single point with band energies, 2 runs (8 atoms, 10 k-points, bands at 4 k-points): 15 to 17 s each on 4 vCPUs (AMD EPYC).", "HSE06 single point with unfolded bands (80 atoms, 1 k-point, bands at 4 k-points): 30 min on 32 vCPUs (AMD EPYC).", "Together these used 18 vCPU-hours.", "Of these, the runs added for a random alloy's supercell (methods run: r²SCAN+rVV10, a learned potential, HSE06, r²SCAN+rVV10+SOC) used 18 vCPU-hours.", "A calculation may also rest on runs that weren't added for it.", "Its runs, timed or not, include those on its pure end members."]}}